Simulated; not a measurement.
{"material": "GaSe-type Ga₂SSe (S–Ga–Ga–Se from the bottom) on ZrS₂, parallel", "series": ["One layer on ZrS₂, parallel, on a common lattice: the upper layer changes", "GaSe-type Ga₂SSe (S–Ga–Ga–Se from the bottom) on one layer, parallel, on a common lattice: the lower layer changes"], "method": "Plane-wave PAW DFT in VASP, with static nuclei and a dipole correction, for a free-standing stack. It's relaxed in r²SCAN+rVV10 at 480 eV and 12×12 k-points, and again in each of rev-vdW-DF2, optB86b-vdW and LDA, on that method's own lattice. The layers are strained to one lattice, at which their tensions cancel, so there is no moiré. HSE06-D3(BJ) gives single points on the r²SCAN+rVV10 structures, at 350 eV and 9×9 k-points. Levels are generalised Kohn–Sham ones, on the mesh and the lines of symmetry, or for HSE06 on its mesh and at the main method's edges and valleys. Spin–orbit coupling is left out unless it's named, and starts with spin were tried in r²SCAN+rVV10. Each layer's type of structure is assumed, and it may never have been made in that form. The whole upper layer is shifted along the cell's long diagonal, and at each shift only its mean place in the plane is held. Each stacking keeps its symmetry, which in the hollows is threefold. Barriers and stresses are read from a Fourier series through those energies and slopes. Real bilayers switch by moving their walls, so the barrier gives no coercive field. The FFT grids are set by hand, so that compared runs share them, and VASP warns wherever one is under its accurate size.", "definitions": "In the eclipsed stacking the facing anions lie over each other, and the hollow ones are a third and two thirds of the cell's long diagonal from it. A stacking's letters are its planes' sites from the bottom, with capitals for the anions and a space between layers. Two layers are parallel if the sites run the same way from the first plane of each to its second. The binding energy is against the layers alone on the same lattice, per area of one interface, and a spacing is between the facing planes of atoms. The potential's step is the electrostatic potential in the vacuum above less that below, and so is positive where the dipole points up. An electron's vacuum level is that much higher below than above. The polarisation is the dipole per area, which is ε₀ times the step. The moved electrons are those that cross the middle of a gap as the layers are put together.", "known_errors": ["Against measurements, r²SCAN+rVV10's mean absolute error, as a share of their mean, is 16% for the steps of BN's and four dichalcogenides' parallel stacks of 2 to 6 layers (chiefly Wang et al., arXiv:2108.07659, and Cao et al., arXiv:2407.20303; 14 values, mostly too low; 18% in changes between like cases, with 13 of 16 the right way; mark met); 2.8% for a BN bilayer's steps up to 1.7 GPa (arXiv:2609.30491; 5 values, mostly too high; 13% in changes between like cases, with 10 of 10 the right way; mark met); 6% for the splittings at K between the layers of WSe₂ (2 values; 36% in changes between like cases, with 1 of 1 the right way; mark met); 7% for bilayers' shear modes (10 values, mostly too low; 29% in changes between like cases, with 4 of 4 the right way; mark met); 6% for their breathing modes (7 values, mostly too low; 48% in changes between like cases, with 5 of 5 the right way; mark met); 51% for a shear wall's width in WS₂ (Weston et al., arXiv:1911.12664, who don't define it; 1 value, too high; mark missed); 0.3% for hexagonal layers' lattice constants, against their bulk crystals' (11 values, mostly too high; 2.2% in changes between like cases, with 53 of 53 the right way; mark met); 1.6% for the distances between layers' middles, against their bulk crystals' (13 values, mostly too high; 3.4% in changes between like cases, with 67 of 67 the right way; mark met). The marks are our own, and were set beforehand.", "Barriers and binding energies weren't checked against measurements. In an early sample of these bilayers, the bridge's energy differs from the RPA's by 6% (40 cases, and 30% at worst) in r²SCAN+rVV10, and by 77% (40 cases, mostly above, and 124% at worst) in HSE06-D3(BJ). Neither the RPA nor HSE06-D3(BJ) has its own spacings, on which that energy depends steeply.", "The LDA has no long-range dispersion. Its binding energies in an early sample of bilayers differ from r²SCAN+rVV10's by 34% (144 cases, mostly below, and 50% at worst).", "In an early sample, Quantum ESPRESSO differs from VASP by 7% (47 cases, mostly below, and at worst −9.9 against +1.9 mV) in the step, and 11% (56 cases, mostly below, and 18% at worst) in the bridge's energy. Each such percentage is the sum of the differences' sizes over the sum of the values'. A later case can differ by more than the sample's worst.", "A Janus layer's own step differs between the codes through Quantum ESPRESSO's potentials, which were made for PBE. In one MoSSe layer its step is 11% under VASP's with PseudoDojo's and 5% over with SG15's, while harder potentials move VASP's by under 2%.", "Band edges and gaps weren't checked against measurements. These methods' gaps, HSE06's included, are usually under a free layer's quasiparticle gap."], "layers_from_the_bottom": [{"layer": "ZrS₂", "structure": "octahedral (T)", "r²SCAN+rVV10": {"own_lattice_constant_A": 3.677, "strain_percent": -0.18, "size_of_its_own_step_V": 0.0}}, {"layer": "GaSe-type Ga₂SSe (S–Ga–Ga–Se from the bottom)", "structure": "of GaSe's type", "r²SCAN+rVV10": {"own_lattice_constant_A": 3.664, "strain_percent": 0.16, "size_of_its_own_step_V": 0.215}}], "symmetry": "The two hollow stackings aren't related by symmetry, so they can differ in energy, and their dipoles needn't be opposite.", "lattice_constant_A": {"r²SCAN+rVV10": 3.67, "rev-vdW-DF2": 3.676, "optB86b-vdW": 3.669, "LDA": 3.614}, "binding_energy_in_the_lower_hollow_meV_per_A2": {"r²SCAN+rVV10": 16.21, "LDA": 11.26}, "stackings": {"first hollow": {"sites": "AbC AbbA", "spacing_A": {"r²SCAN+rVV10": 3.047, "rev-vdW-DF2": 2.967, "optB86b-vdW": 2.971, "LDA": 2.807}, "potential's_step_mV": {"r²SCAN+rVV10": 252.4, "rev-vdW-DF2": 290.5, "optB86b-vdW": 293.3, "LDA": 278.1, "HSE06-D3(BJ)": 217.3}, "upward_force_left_on_the_upper_layer_eV_per_A_per_cell": {"HSE06-D3(BJ)": -0.083}, "electrons_moved_up_1e12_per_cm2": {"r²SCAN+rVV10": [-0.9]}, "shear_mode_of_rigid_layers_per_cm": {"r²SCAN+rVV10": 18.4, "rev-vdW-DF2": 19.2, "optB86b-vdW": 19.2, "LDA": 21.4}, "breathing_mode_of_rigid_layers_per_cm": {"r²SCAN+rVV10": 33.3, "rev-vdW-DF2": 34.1, "optB86b-vdW": 34.0, "LDA": 36.7}, "gap_eV": {"r²SCAN+rVV10": 0.976, "rev-vdW-DF2": 0.771, "rev-vdW-DF2 with spin–orbit coupling": 0.738, "optB86b-vdW": 0.778, "LDA": 0.607, "HSE06": 1.427}, "valence_and_conduction_edges_against_the_vacuum_above_eV": {"r²SCAN+rVV10": [-6.037, -5.061], "rev-vdW-DF2": [-5.971, -5.2], "rev-vdW-DF2 with spin–orbit coupling": [-5.936, -5.197], "optB86b-vdW": [-5.942, -5.164], "LDA": [-5.916, -5.309], "HSE06": [-6.33, -4.903]}, "their_places": {"r²SCAN+rVV10": ["0.17 of the way from Γ to K, with 12% and 88% on the layers from the bottom", "M, with 99% and 1% on the layers from the bottom"], "rev-vdW-DF2 with spin–orbit coupling": ["0.14 of the way from Γ to K, with 15% and 85% on the layers from the bottom", "M, with 98% and 2% on the layers from the bottom"], "HSE06": ["0.17 of the way from Γ to K, with 11% and 89% on the layers from the bottom", "M, with 99% and 1% on the layers from the bottom"]}}, "second hollow": {"sites": "AbC BccB", "energy_over_the_first_hollow_meV_per_cell": {"r²SCAN+rVV10": 12.53, "optB86b-vdW": 17.83, "LDA": 25.16, "HSE06-D3(BJ)": 20.69}, "spacing_A": {"r²SCAN+rVV10": 3.157, "rev-vdW-DF2": 3.102, "optB86b-vdW": 3.104, "LDA": 2.984}, "potential's_step_mV": {"r²SCAN+rVV10": 238.6, "rev-vdW-DF2": 282.1, "optB86b-vdW": 281.7, "LDA": 262.9, "HSE06-D3(BJ)": 211.3}, "upward_force_left_on_the_upper_layer_eV_per_A_per_cell": {"HSE06-D3(BJ)": -0.082}, "electrons_moved_up_1e12_per_cm2": {"r²SCAN+rVV10": [-0.85]}, "shear_mode_of_rigid_layers_per_cm": {"r²SCAN+rVV10": 14.0, "rev-vdW-DF2": 13.3, "optB86b-vdW": 13.4, "LDA": 12.8}, "breathing_mode_of_rigid_layers_per_cm": {"r²SCAN+rVV10": 32.8, "rev-vdW-DF2": 33.1, "optB86b-vdW": 33.2, "LDA": 33.8}, "gap_eV": {"r²SCAN+rVV10": 0.999, "rev-vdW-DF2": 0.811, "rev-vdW-DF2 with spin–orbit coupling": 0.78, "optB86b-vdW": 0.814, "LDA": 0.674, "HSE06": 1.458}, "valence_and_conduction_edges_against_the_vacuum_above_eV": {"r²SCAN+rVV10": [-6.061, -5.062], "rev-vdW-DF2": [-6.002, -5.191], "rev-vdW-DF2 with spin–orbit coupling": [-5.969, -5.188], "optB86b-vdW": [-5.973, -5.159], "LDA": [-5.97, -5.296], "HSE06": [-6.354, -4.897]}, "their_places": {"r²SCAN+rVV10": ["0.17 of the way from Γ to K, with 10% and 90% on the layers from the bottom", "M, with 99% and 1% on the layers from the bottom"], "rev-vdW-DF2 with spin–orbit coupling": ["0.14 of the way from Γ to K, with 13% and 87% on the layers from the bottom", "M, with 99% and 1% on the layers from the bottom"], "HSE06": ["0.17 of the way from Γ to K, with 9% and 91% on the layers from the bottom", "M, with 99% and 1% on the layers from the bottom"]}}, "bridge": {"sites": "midway between the hollows", "energy_over_the_first_hollow_meV_per_cell": {"r²SCAN+rVV10": 20.24, "LDA": 27.62, "HSE06-D3(BJ)": 30.45}, "spacing_A": {"r²SCAN+rVV10": 3.203, "LDA": 3.008}, "potential's_step_mV": {"r²SCAN+rVV10": 266.2, "LDA": 305.6, "HSE06-D3(BJ)": 233.6}, "upward_force_left_on_the_upper_layer_eV_per_A_per_cell": {"HSE06-D3(BJ)": -0.08}}, "eclipsed": {"sites": "AbC CaaC", "energy_over_the_first_hollow_meV_per_cell": {"r²SCAN+rVV10": 73.15, "optB86b-vdW": 76.62, "LDA": 70.36, "HSE06-D3(BJ)": 109.36}, "spacing_A": {"r²SCAN+rVV10": 3.687, "rev-vdW-DF2": 3.587, "optB86b-vdW": 3.586, "LDA": 3.497}, "potential's_step_mV": {"r²SCAN+rVV10": 335.3, "rev-vdW-DF2": 403.7, "optB86b-vdW": 402.7, "LDA": 418.9, "HSE06-D3(BJ)": 298.5}, "upward_force_left_on_the_upper_layer_eV_per_A_per_cell": {"HSE06-D3(BJ)": -0.075}}}, "sliding_between_the_hollows": {"change_in_the_step_from_the_first_to_the_second_mV": {"r²SCAN+rVV10": -13.9, "rev-vdW-DF2": -8.4, "optB86b-vdW": -11.6, "LDA": -15.2, "HSE06-D3(BJ)": -6.0}, "half_the_change_in_polarisation_pC_per_m": {"r²SCAN+rVV10": 0.061, "rev-vdW-DF2": 0.037, "optB86b-vdW": 0.051, "LDA": 0.067, "HSE06-D3(BJ)": 0.027}, "methods_agree_on_that_change's_sign": "yes", "methods_agree_on_the_lower_hollow": "yes", "barrier_from_the_lower_hollow_meV_per_cell": {"r²SCAN+rVV10": 20.6, "LDA": 29.64}, "barrier_from_the_lower_hollow_meV_per_A2": {"r²SCAN+rVV10": 1.766, "LDA": 2.621}, "barrier_from_the_higher_hollow_meV_per_cell": {"r²SCAN+rVV10": 8.07, "LDA": 4.48}, "largest_shear_stress_out_of_the_lower_hollow_MPa": {"r²SCAN+rVV10": 391.0, "optB86b-vdW": 433.0, "LDA": 535.0}}, "r²SCAN+rVV10_along_the_long_diagonal": {"shift_from_the_eclipsed_stacking_A": [0.0, 1.059, 2.119, 2.649, 3.178, 3.708, 4.238, 5.297], "energy_meV_per_cell": [73.15, 46.86, 0.0, 10.38, 20.24, 17.95, 12.53, 48.3], "spacing_A": [3.687, 3.42, 3.047, 3.125, 3.203, 3.195, 3.157, 3.441], "potential's_step_mV": [335.3, 315.0, 252.4, 264.8, 266.2, 251.2, 238.6, 305.8]}, "r²SCAN+rVV10_structure_in_the_first_hollow": {"cell_A": [[3.1784, -1.835, 0.0], [3.1784, 1.835, 0.0], [0.0, 0.0, 25.0]], "fractional_positions": {"S": "0.0000 0.0000 0.2874; 0.6667 0.6667 0.4030; 0.0000 0.0000 0.5249", "Zr": "0.3333 0.3333 0.3452", "Ga": "0.3333 0.3333 0.5662; 0.3333 0.3333 0.6636", "Se": "0.0000 0.0000 0.7115"}}, "run_times": ["r²SCAN+rVV10 relaxation in VASP, 10 runs (3 to 4 atoms): 58 to 804 s each on 8 vCPUs (AMD EPYC, Intel Xeon).", "r²SCAN+rVV10 relaxation in VASP, 10 runs (4 to 7 atoms): 445 to 1,397 s each on 16 vCPUs (AMD EPYC).", "r²SCAN+rVV10 single point and bands in VASP, 2 runs (7 atoms): 188 to 214 s each on 32 vCPUs (AMD EPYC, Intel Xeon).", "r²SCAN+rVV10 single points in VASP, 2 runs (7 atoms): 753 to 874 s each on 16 vCPUs (AMD EPYC, Intel Xeon).", "rev-vdW-DF2 relaxation in VASP, 13 runs (3 to 7 atoms): 40 to 487 s each on 8 vCPUs (AMD EPYC, Intel Xeon).", "rev-vdW-DF2 relaxation in VASP, 5 runs (7 atoms): 190 to 384 s each on 16 vCPUs (AMD EPYC, Intel Xeon).", "rev-vdW-DF2 single point and bands in VASP, 2 runs (7 atoms): 201 to 245 s each on 16 vCPUs (AMD EPYC, Intel Xeon).", "rev-vdW-DF2 single point and bands with spin–orbit coupling in VASP, 2 runs (7 atoms): 423 to 581 s each on 32 vCPUs (AMD EPYC).", "rev-vdW-DF2 single points in VASP, 2 runs (7 atoms): 439 to 621 s each on 8 vCPUs (AMD EPYC).", "optB86b-vdW relaxation in VASP, 13 runs (3 to 7 atoms): 43 to 397 s each on 8 vCPUs (AMD EPYC, Intel Xeon).", "optB86b-vdW relaxation in VASP, 5 runs (7 atoms): 279 to 455 s each on 16 vCPUs (AMD EPYC, Intel Xeon).", "optB86b-vdW single point and bands in VASP, 2 runs (7 atoms): 121 to 142 s each on 16 vCPUs (AMD EPYC).", "optB86b-vdW single points in VASP, 2 runs (7 atoms): 540 to 541 s each on 8 vCPUs (AMD EPYC).", "LDA relaxation in VASP, 13 runs (3 to 7 atoms): 20 to 285 s each on 8 vCPUs (AMD EPYC, Intel Xeon).", "LDA relaxation in VASP, 5 runs (7 atoms): 209 to 1,055 s each on 16 vCPUs (AMD EPYC, Intel Xeon).", "LDA single point and bands in VASP, 2 runs (7 atoms): 213 to 221 s each on 16 vCPUs (AMD EPYC).", "LDA single points in VASP, 2 runs (7 atoms): 432 to 446 s each on 8 vCPUs (AMD EPYC).", "HSE06-D3(BJ) single point in VASP, 4 runs (7 atoms): 2,039 to 2,783 s each on 32 vCPUs (AMD EPYC).", "r²SCAN+rVV10 single points with spin in VASP, 2 runs (7 atoms): 389 to 451 s each on 16 vCPUs (AMD EPYC).", "r²SCAN+rVV10 single points of the layers, together and alone, in VASP, 2 runs (7 atoms): 230 to 391 s each on 16 vCPUs (AMD EPYC).", "r²SCAN+rVV10 relaxation in VASP (7 atoms): 600 s on 32 vCPUs (Intel Xeon)."]}